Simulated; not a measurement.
{"formula": "Ti2IrPd", "space_group": "P4/mmm", "property": "plasma frequency and Fermi velocity", "method": {"name": "r²SCAN", "program": "The DFT code and BoltzTraP2 26.3.1", "known_error": "In our tests on 28 metals, its plasma frequencies missed the measured ones by 13% in the median and were mostly too high, most of all in the magnets Fe and FeSn, at 1.7 and 2.6 times the measured."}, "notes": ["BoltzTraP2 interpolated the bands from 405 irreducible k-points. The sums over the Fermi surface are at 300 K, without spin–orbit coupling. The plasma frequency is Drude's, unscreened. All electrons are taken to have one mean free path λ, which isn't calculated. Correlations that make electrons heavier are left out.", "These are the figures of the magnetic order that is given, and can change much with that order."], "caution": "The crystal's structure or ground state is in some doubt; see the notes after the results.", "values": {"plasma_frequency_eV": 4.66, "rms_fermi_velocity_1e5_m_per_s": 3.87, "resistivity_times_mean_free_path_1e-16_ohm_m2": 9.57, "lowest_plasma_frequency_eV": 4.61, "highest_plasma_frequency_eV": 4.78, "resistivity_times_mean_free_path_along_best_axis_1e-16_ohm_m2": 9.17, "resistivity_times_mean_free_path_along_worst_axis_1e-16_ohm_m2": 10.5}, "structure": {"cell": {"a": 4.082, "c": 3.624}, "sites": [["Ti", "2e", 0, 0.5, 0.5], ["Ir", "1a", 0, 0, 0], ["Pd", "1c", 0.5, 0.5, 0]], "relaxed_in": "r²SCAN", "starting_structure": "a calculated one from the Alexandria database"}, "ground_state": {"method": "r²SCAN", "program": "dft", "energy_above_hull_meV_per_atom": 56, "magnetic_order": "antiferromagnetic"}, "notes_on_the_results": {"notes": ["The plasma frequency is 4.61 eV in the ab plane and 4.78 along c, with a root mean square of 4.66. On their own k-mesh, these sums have 0.84 states per eV and atom at the Fermi level.", "The resistivity times λ is 9.17 × 10⁻¹⁶ Ω m² in the ab plane and 10.5 along c, with a harmonic mean of 9.57.", "The remaining notes are on the crystal's structure and ground state.", "DFT often gives a metal weak moments that the real one lacks, so this one's may not be real."]}, "run_times": {"this_property": ["r²SCAN single point with band energies, 5 runs (8 atoms, 1,728 k-points, spin-polarised): from 25 s (bands at 320 k-points) to 42 s (bands at 405 k-points) on 16 vCPUs, summing to 3.0 min.", "BoltzTraP2, band interpolation and Boltzmann transport, 3 runs (8 atoms): from 7 s (22 bands, 72 irreducible k-points) to 10 s (20 bands, 405 irreducible k-points) on 4 vCPUs (AMD EPYC), summing to 26 s.", "Together these used 50 vCPU-minutes."]}}